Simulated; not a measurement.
{"formula": "Ba3SnP3", "space_group": "P2_1/c", "property": "band gap under pressure", "method": {"name": "r²SCAN+rVV10, from cells of slightly less and more volume with the shape and atoms relaxed, at 0 K", "program": "dft", "known_error": "In our tests of r²SCAN on nine mostly stiff crystals without moments, the gap's dE/d ln V was on average 1.0 eV from the measured one and its dE/dP 7 meV per GPa, though a soft crystal's error per GPa can be many times that."}, "notes": ["The slopes leave out spin–orbit coupling, which can change them."], "caution": "Some of these results are doubtful; see the notes after them.", "values": {"gap_slope_with_pressure_meV_per_GPa": -15.6, "gap_slope_with_log_volume_eV": 0.65, "least_direct_gap_slope_with_log_volume_eV": 0.46, "hydrostatic_bulk_modulus_GPa": 41.3}, "structure": {"cell": {"a": 8.819, "b": 12.697, "c": 8.625, "beta": 114.23}, "sites": [["Ba", "4e", 0.0001, 0.1648, 0.0088], ["Ba", "4e", 0.2321, 0.5696, 0.2016], ["Ba", "4e", 0.4396, 0.2053, 0.821], ["Sn", "4e", 0.3354, 0.5062, 0.8616], ["P", "4e", 0.1664, 0.1322, 0.433], ["P", "4e", 0.2574, 0.6972, 0.8749], ["P", "4e", 0.3407, 0.0314, 0.0806]], "relaxed_in": "r²SCAN+rVV10", "starting_structure": "a calculated one from the Materials Project"}, "ground_state": {"method": "r²SCAN+rVV10", "program": "dft", "energy_above_hull_meV_per_atom": 0, "band_gap_eV": 1.03, "band_gap_with_spin_orbit_eV": 1.03, "magnetic_order": "none"}, "notes_on_the_results": {"notes": ["With 2% less and more volume (steps of 0.02 in ln V), and the shape and atoms relaxed, the pressure changes by +0.86 and −0.79 GPa, which is a bulk modulus of 41.3 GPa. Each 1% of volume changes a by 0.41%, b by 0.38% and c by 0.25%, and the angles too.", "The r²SCAN+rVV10 gap changes by −15 meV when squeezed and by +11 meV when stretched, so dE/d ln V is 0.65 eV and dE/dP is −15.6 meV per GPa.", "The least direct gap changes by −11 meV when squeezed and by +7 meV when stretched, so its dE/d ln V is 0.46 eV and its dE/dP is −11.1 meV per GPa.", "A slope of under 1 eV in the volume is within the method's error, so even its sign is unsure.", "The remaining notes are on the crystal's structure and ground state.", "At its size, the gap in r²SCAN+rVV10 is typically 20 to 40% too narrow, by our tests, and can be under half the real one."]}, "run_times": {"this_property": ["r²SCAN+rVV10 relaxation in a fixed cell, 7 runs (28 atoms, 48 k-points): from 40 s (3 steps) to 63 s (5 steps) on 16 vCPUs (AMD EPYC), summing to 6.1 min.", "r²SCAN+rVV10 single point with band energies, 3 runs (28 atoms, 12 k-points, bands at 26 k-points): 19 to 24 s each on 16 vCPUs (AMD EPYC), summing to 63 s.", "Together these used 1.9 vCPU-hours."]}}